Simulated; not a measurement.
{"formula": "NbMnNi4", "space_group": "C2/m", "property": "altermagnetism and spin splitting", "method": {"name": "r²SCAN", "program": "dft", "known_error": "Its classing of a given order agreed with a second analysis for all 137 antiferromagnets in our tests, so it is as sure as the calculated order and structure."}, "notes": ["The remaining notes are on the crystal's structure and ground state.", "r²SCAN can give a metal moments that are too large, or that the real one lacks, and can choose the wrong order."], "values": {"is_altermagnet": false, "largest_spin_moment_within_a_sphere_μB": 3.43}, "structure": {"cell": {"a": 8.269, "b": 3.397, "c": 5.496, "beta": 109.88}, "sites": [["Nb", "2a", 0, 0, 0], ["Mn", "2c", 0, 0, 0.5], ["Ni", "4i", 0.3328, 0, 0.661], ["Ni", "4i", 0.3332, 0, 0.1707]], "relaxed_in": "r²SCAN", "starting_structure": "a calculated one from the Alexandria database"}, "ground_state": {"method": "r²SCAN", "program": "dft", "energy_above_hull_meV_per_atom": 109, "magnetic_order": "antiferromagnetic"}, "notes_on_the_results": {"notes": ["In the calculated order, spins are parallel out to 3.40 Å, and opposed in all of the Mn–Mn pairs at 4.47 Å and in all at 5.50 Å. The real crystal's pattern can be another.", "It isn't an altermagnet, since a translation takes one spin's atoms to the other's, which makes the two spins' bands the same at every k-point. None of the orders that were searched is one."]}}